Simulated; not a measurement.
{"formula": "SrMg2Ag4", "space_group": "I4/mmm", "property": "Bader charges", "method": {"name": "r²SCAN, with Bader's analysis of the density", "program": "our DFT code", "known_error": "In our tests on over 100 crystals, our DFT code's and VASP's mean charges of an element differed by 0.01 e in the median, and by about 0.3 e at most, in perchlorates, where our DFT code's match a calculation with all the electrons."}, "notes": ["A Bader charge is not an oxidation state: in a salt it's usually smaller, and in an alloy it also counts how the atoms share the space.", "Our own script averages the atoms' charges, and gives any maximum of the density on a bond between two like atoms of a non-metal or metalloid to those atoms.", "Electrons between the atoms, as in an electride, count as an atom's unless the density has a maximum there."], "values": {"mean_charges_e": {"Sr": 1.39, "Mg": 1.46, "Ag": -1.07}, "mean_basin_volumes_Å3": {"Sr": 18.9, "Mg": 7.5, "Ag": 28.8}}, "structure": {"cell": {"a": 7.226, "c": 5.704}, "sites": [["Sr", "2a", 0, 0, 0], ["Mg", "4d", 0, 0.5, 0.25], ["Ag", "8h", 0.3064, 0.3064, 0]], "relaxed_in": "r²SCAN", "starting_structure": "a calculated one from the Alexandria database"}, "ground_state": {"method": "r²SCAN", "program": "our DFT code", "energy_above_hull_meV_per_atom": 17, "magnetic_order": "none"}, "run_times": {"this_property": ["Our DFT code, r²SCAN single point with Bader charges (7 atoms, 9×9×9 k-mesh): 15 s on 4 vCPUs (AMD EPYC)."]}}